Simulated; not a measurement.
{"formula": "Zn2MnTe3", "space_group": "P3m1", "property": "band gap and magnetic moments under pressure", "method": {"name": "r²SCAN+rVV10, from cells of slightly less and more volume with the shape and atoms relaxed, at 0 K", "program": "dft", "known_error": "In our tests of r²SCAN on nine mostly stiff crystals without moments, the gap's dE/d ln V was on average 1.0 eV from the measured one and its dE/dP 7 meV per GPa, though a soft crystal's error per GPa can be many times that, and those tests say nothing of a magnet's slopes."}, "notes": ["The slopes leave out spin–orbit coupling, which can change them.", "The remaining notes are on the crystal's structure and ground state.", "A non-collinear magnetic order, of which none was calculated, may be lower.", "Without a U, the gap in r²SCAN+rVV10 of a compound with moments on an open d shell can be several times too narrow.", "With spin–orbit coupling a gap in r²SCAN+rVV10 is usually too narrow, so it needn't be nearer the real one than the gap without.", "r²SCAN+rVV10 can choose the wrong magnetic order, or give one to a crystal that really has none."], "caution": "Some of these results are doubtful; see the notes after them.", "values": {"gap_slope_with_pressure_meV_per_GPa": null, "gap_slope_with_log_volume_eV": null, "least_direct_gap_slope_with_log_volume_eV": null, "log_moment_slope_with_log_volume": 0.17, "hydrostatic_bulk_modulus_GPa": 48.5}, "structure": {"cell": {"a": 4.329, "c": 10.726}, "sites": [["Zn", "1a", 0, 0, 0], ["Zn", "1b", "1/3", "2/3", 0.3252], ["Mn", "1c", "2/3", "1/3", 0.6604], ["Te", "1a", 0, 0, 0.7537], ["Te", "1b", "1/3", "2/3", 0.0796], ["Te", "1c", "2/3", "1/3", 0.407]], "relaxed_in": "r²SCAN+rVV10", "starting_structure": "a guess, made by putting other elements into another crystal's structure, and relaxing or resizing it with learned potentials"}, "ground_state": {"method": "r²SCAN+rVV10", "program": "dft", "energy_above_hull_meV_per_atom": 18, "band_gap_eV": 1.76, "band_gap_with_spin_orbit_eV": 1.63, "magnetic_order": "antiferromagnetic"}, "notes_on_the_results": {"notes": ["With 2% less and more volume (steps of 0.02 in ln V), and the shape and atoms relaxed, in the same magnetic order, the pressure changes by +1.01 and −0.93 GPa, which is a bulk modulus of 48.5 GPa. Each 1% of volume changes a by 0.35% and c by 0.30%.", "The r²SCAN+rVV10 gap changes by +25 meV when squeezed and by −65 meV when stretched. Those make no single slope. The squeezed side alone gives a dE/d ln V of −1.23 eV and the stretched side −3.24, and neither counts as a result.", "The least direct gap changes by +56 meV when squeezed and by −65 meV when stretched. Those make no single slope. The squeezed side alone gives a dE/d ln V of −2.80 eV and the stretched side −3.24, and neither counts as a result.", "The integral of the spin density's size, which is 0.80 μB per atom, changes by −0.34% when squeezed and by +0.33% when stretched, so d ln m/d ln V is 0.17.", "The remaining notes are on the crystal's structure and ground state.", "In its magnetic order, a distortion strains the crystal by up to 0.3%, which is averaged out in the structure that is given."]}, "run_times": {"this_property": ["r²SCAN+rVV10 relaxation in a fixed cell, 7 runs (12 atoms, 120 k-points, spin-polarised): from 22 s (2 steps) to 1.9 min (4 steps) on 16 vCPUs, summing to 6.5 min.", "r²SCAN+rVV10 single point with band energies, 3 runs (12 atoms, 120 k-points, spin-polarised): from 16 s to 53 s (both of those: bands at 45 k-points) on 16 vCPUs, summing to 1.9 min.", "Together these used 2.2 vCPU-hours."]}}